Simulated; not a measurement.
{"formula": "YMgSb", "space_group": "I4/mmm", "property": "Mössbauer parameters", "of": {"nucleus": "121Sb"}, "method": {"name": "r²SCAN+rVV10", "program": "dft", "known_error": "In our tests its isomer shifts missed 16 measured ones by 0.5 mm/s on average, and its quadrupole couplings missed 83 measured ones of various elements, three of them Sb's, by 10% in the median."}, "notes": ["The parameters are for atoms at rest. Velocities are for the γ ray of 37.13 keV. The coupling is eQVzz, for the ground level's tabulated quadrupole moment Q of −543 mb (Stone, IAEA, INDC(NDS)-0833, 2021).", "The isomer shift is against InSb, from the density at the nucleus by a straight line that is fitted to the measured shifts of 16 sites. In our tests that line put InSb itself at +0.47 mm/s, and not at zero. How well it ranks similar crystals hasn't been tested.", "Spin–orbit coupling is left out, which can move the gradients at and beside Sb. In our tests it moved some heavy elements' by next to nothing, and Bi's in Bi₂Se₃ by over half."], "values": {"sites": {"Sb": {"isomer_shift_mm_per_s": 1.72, "quadrupole_coupling_mm_per_s": -0.89, "Vzz_1e21_V_per_m2": 2.03, "asymmetry": 0, "Vzz_axis": "along c (towards a neighbouring Y)"}}}, "structure": {"cell": {"a": 4.35, "c": 15.698}, "sites": [["Y", "4e", 0, 0, 0.1702], ["Mg", "4c", 0, 0.5, 0], ["Sb", "4e", 0, 0, 0.3649]], "relaxed_in": "r²SCAN+rVV10", "starting_structure": "a calculated one, made by putting other elements into a structure from the Materials Project or the Crystallography Open Database and relaxing it with the learned potential PET-OMat"}, "ground_state": {"method": "r²SCAN+rVV10", "program": "dft", "energy_above_hull_meV_per_atom": 62, "magnetic_order": "none"}, "notes_on_the_results": {"notes": ["By Löwdin's projections, Sb's valence shell holds 1.58 s and 4.25 p electrons, of which the p orbital along the axis of Vzz holds 1.45 electrons, and the two across it 1.40 each on average. These counts move charge from anions to cations, so they compare only between sites with like neighbours, and to about 0.03 electron. In our tests an imbalance of under 0.2 electron followed the gradient poorly. In a few test crystals an s electron was worth about −19 mm/s of shift, and a p electron +1."]}, "run_times": {"this_property": ["r²SCAN+rVV10 single point with electric field gradients, 2 runs (6 atoms): 8 s (1,600 k-points) and 11 s (2,700 k-points) on 16 vCPUs (AMD EPYC).", "r²SCAN+rVV10 single point (6 atoms, 576 k-points): 12 s on 4 vCPUs (AMD EPYC).", "Together these used 5.9 vCPU-minutes."]}}